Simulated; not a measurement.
{"formula": "Re2C", "space_group": "P6_3/mmc", "property": "relaxed structure and ground state", "method": {"name": "RPBE", "program": "dft", "in_general": "The crystal is relaxed with density functional theory in a plane-wave PAW code, using RPBE, a GGA functional, with spin. DFT starts from a learned potential's guess (PET-MAD or PET-OMat) where that lies near the starting structure, and from the starting structure too where the guess goes far. A few collinear magnetic orders are tried wherever a moment survives, and the relaxation keeps the starting symmetry unless such an order lowers it. All this is at 0 K, for perfectly ordered crystals, without zero-point energy, spin–orbit coupling, a Hubbard U or long-range dispersion forces."}, "structure": {"cell": {"a": 2.868, "c": 9.929}, "sites": [["Re", "4f", "1/3", "2/3", 0.6085], ["C", "2c", "1/3", "2/3", 0.25]], "relaxed_in": "RPBE", "starting_structure": "a calculated one from the Materials Project", "before_relaxation": {"space_group": "P6_3/mmc", "cell": {"a": 2.856, "c": 9.863}, "sites": [["Re", "4f", "1/3", "2/3", 0.6083], ["C", "2c", "1/3", "2/3", 0.25]]}}, "values": {"volume_Å3_per_atom": 11.79, "density_g_per_cm3": 18.05, "formation_energy_eV_per_atom": -0.023, "band_gap_eV": 0.0, "magnetic_order": "none"}, "notes_on_the_results": {"notes": ["Relaxed Re₂C: space group P6_3/mmc, 6 atoms in the primitive cell, 11.79 Å³ per atom, 18.05 g/cm³", "Neighbours: Re has 3 C at 2.17 Å and 10 Re (3 at 2.72, 1 at 2.81 and 6 at 2.87 Å). C has 6 Re at 2.17 Å [CRe₆ trigonal prism].", "Formation energy: −0.023 eV per atom, from hcp Re (space group P6_3/mmc) and graphite (space group P6_3/mmc).", "Magnetism: no moments. No lower state came from starting with parallel spins.", "Band gap (RPBE): none, so it is a metal. The density of states at the Fermi level, averaged over about 0.1 eV, is 0.26 per eV per atom."]}, "run_times": {"this_calculation": ["RPBE single point, 5 runs (6 atoms): from 3 s (192 k-points, spin-polarised) to 6 s (576 k-points, spin-polarised, light settings) on 4 vCPUs (AMD EPYC), summing to 21 s.", "RPBE relaxation, 2 runs (6 atoms): 6 s (1,445 k-points, 4 steps) and 7 s (676 k-points, 6 steps) on 4 vCPUs (AMD EPYC).", "RPBE single point with band energies (6 atoms, 784 k-points, bands at 248 k-points): 9 s on 4 vCPUs (AMD EPYC).", "Together these used 2.9 vCPU-minutes."]}}